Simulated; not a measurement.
{"formula": "CaB2C2", "space_group": "I4/mcm", "property": "vacancy", "of": {"defect": "B vacancy", "charge": 0}, "method": {"name": "r²SCAN supercell, relaxed in a fixed cell", "program": "dft", "known_error": "In 25 pure metals the vacancy's energy was 0.3 eV from the measured one on average and up to 1.1 eV off, and five vacancies other than O's in compounds with a gap were 0.2 to 1.1 eV too low; no alloy or metallic compound was checked, and of magnetic compounds only two oxides, whose O vacancies were 0.3 and 0.9 eV too high."}, "notes": ["It is in a supercell of 80 atoms that repeats every 10.6 Å.", "In the compound the chemical potential of B is at most its element's, and wherever it is lower, the vacancy costs less by as much.", "Only the neutral defect was calculated, though in a crystal with a gap a charged one may cost less."], "structure": {"cell": {"a": 5.346, "c": 7.391}, "sites": [["Ca", "4a", 0, 0, 0.25], ["B", "8h", 0.1385, 0.6385, 0], ["C", "8h", 0.3404, 0.8404, 0]], "relaxed_in": "r²SCAN", "starting_structure": "a calculated one from the Materials Project"}, "values": {"formation_energy_with_its_atom_put_in_its_element_eV": 4.8, "the_same_with_no_atom_moved_eV": 5.46, "element_as": "α-rhombohedral B (space group R-3m)", "change_of_net_moment_muB": 1.0}, "ground_state": {"method": "r²SCAN", "program": "dft", "energy_above_hull_meV_per_atom": 0, "magnetic_order": "none"}, "notes_on_the_results": {"notes": ["Relaxing moves the nearest atoms: 3 C by 0.12 Å outwards on average.", "Some of its spins oppose each other, with up to 0.2 μB on one atom. The crystal's gap in r²SCAN is 0.67 eV, and the vacancy leaves no level deep in it, and no free electrons or holes.", "A learned potential (PET-OMat) gave DFT its first guess. It also pushed the atoms around this vacancy to look for other minima, and the lowest that it reached in that way led DFT to the same energy as another starting structure.", "The remaining notes are on the crystal's structure and ground state.", "At its size, the gap in r²SCAN is typically 20 to 40% too narrow, by our tests, and can be under half the real one."]}, "run_times": {"this_property": ["The learned potential PET-OMat, relaxations of a supercell with a vacancy (79 atoms, 1 defect position): 69 s on 16 vCPUs (AMD EPYC).", "r²SCAN relaxation in a fixed cell, 5 runs (16 k-points): from 19 s (79 atoms, 5 steps) to 97 s (79 atoms, spin-polarised, 15 steps) on 16 vCPUs (AMD EPYC), summing to 3.4 min.", "r²SCAN single point, 6 runs (79 atoms, spin-polarised): from 26 s (16 k-points) to 88 s (75 k-points) on 16 vCPUs (AMD EPYC), summing to 4.0 min.", "r²SCAN single point, 2 runs (10 atoms): 6 s (128 k-points) and 9 s (600 k-points) on 4 vCPUs (AMD EPYC).", "Together these used 2.3 vCPU-hours.", "Its runs, timed or not, include those on the perfect crystal, but not any shared ones behind its element's energy."]}}